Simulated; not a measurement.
{"formula": "HfGeMoO6", "space_group": "P4_2nm", "property": "orbital make-up of the electronic states", "method": {"name": "r²SCAN+U (U = 2.7 eV on Mo), with Löwdin's projections of the states", "program": "our DFT code", "known_error": "In our tests on eleven compounds of Cr to Ni, VASP's U, which acts on other orbitals than our DFT code's, gave the d states 1 to 9 points more of the valence edge, in one made the lowest empty state another band's, and moved the d states' centre up by up to 0.4 eV and the anion's p down by up to 0.6 in the five where those were compared, while another choice of orbitals often changes a share by 10 to 60% of itself."}, "notes": ["Our DFT code projects the states on free atoms' orbitals, made orthogonal by Löwdin's method, and our own script averages over energy, so counts and shares are approximate.", "A shell's centre is the mean energy of the middle 80% of its filled states, over all its element's atoms, and its marks are the means around their 10% and 90% points. Its count includes its share of the bonds, so a formally empty shell has one too.", "What a shell has below the lowest energy that is counted, as in the 2s bands of N, O and F, is left out, so its count can be short.", "Energies are from the valence-band top, and states are counted down to −12 eV, or −17 for Ge 4s. A shell may have gaps between its marks, so its centre is a mean and needn't be a level. Weight in a distant band can pull a mark far out, and the centre too.", "The U lowers the filled states of the shell that it acts on and raises the empty ones, so these figures depend on its size.", "The shares of the highest filled and the lowest empty state are means over any states that are degenerate with them. Those within 0.3 eV can differ, since a flatter band nearby can outweigh that state.", "The rest of the states lies in shells that aren't named, such as most elements' outer s, or in no orbital, as between the atoms. Most metals' empty p shells aren't projected on, so their neighbours' counts and shares take in part of that weight.", "These states are calculated without spin–orbit coupling, which would split Hf 5d.", "The remaining notes are on the crystal's structure and ground state.", "The gap in r²SCAN+U may be too narrow, but a U on Mo or W can also open a gap in a crystal that is really a metal.", "r²SCAN+U can choose the wrong magnetic order, or give one to a crystal that really has none."], "caution": "The crystal's structure or ground state is in some doubt; see the notes after the results.", "values": {"filled_shells": {"Hf 5d": {"electrons_per_atom": 1.6, "centre_eV": -4.59, "lower_mark_eV": -6.9, "upper_mark_eV": -2.4}, "Ge 4s": {"electrons_per_atom": 0.6, "centre_eV": -8.71, "lower_mark_eV": -9.1, "upper_mark_eV": -5.1}, "Ge 4p": {"electrons_per_atom": 0.9, "centre_eV": -5.94, "lower_mark_eV": -7.0, "upper_mark_eV": -3.5}, "Mo 4d": {"electrons_per_atom": 3.7, "centre_eV": -3.73, "lower_mark_eV": -6.7, "upper_mark_eV": -0.3}, "O 2p": {"electrons_per_atom": 5.0, "centre_eV": -3.79, "lower_mark_eV": -6.7, "upper_mark_eV": -1.8}}, "shares_within_0.3_eV_of_the_valence_band_top_percent": {"Mo 4d": 49, "O 2p": 44, "Hf 5d": 3, "Ge 4p": 1, "Ge 4s": 1, "the rest": 3}, "shares_within_0.3_eV_of_the_conduction_band_bottom_percent": {"Mo 4d": 69, "O 2p": 23, "Hf 5d": 4, "the rest": 3}, "shares_of_the_highest_filled_state_percent": {"Mo 4d": 49, "O 2p": 45, "Hf 5d": 2, "Ge 4p": 1, "the rest": 2}, "shares_of_the_lowest_empty_state_percent": {"Mo 4d": 70, "O 2p": 20, "Hf 5d": 6, "Ge 4s": 1, "Ge 4p": 1, "the rest": 3}}, "structure": {"cell": {"a": 4.65, "c": 9.259}, "sites": [["Hf", "2a", 0, 0, 0], ["Ge", "2a", 0, 0, 0.3376], ["Mo", "2a", 0, 0, 0.6715], ["O", "4c", 0.1868, 0.1868, 0.4942], ["O", "4c", 0.1936, 0.1936, 0.1813], ["O", "4c", 0.2117, 0.2117, 0.8365]], "relaxed_in": "r²SCAN+U (U = 2.7 eV on Mo)", "starting_structure": "a calculated one from the Alexandria database"}, "ground_state": {"method": "r²SCAN+U", "program": "our DFT code", "energy_above_hull_meV_per_atom": 80, "magnetic_order": "antiferromagnetic"}, "notes_on_the_results": {"notes": ["The remaining notes are on the crystal's structure and ground state.", "The electrons with a U may settle in several states, and this is the lowest that a search found in this cell."]}, "run_times": {"this_property": ["Our DFT code, r²SCAN+U single point with density of states (36 atoms, 4×4×4 k-mesh, 9×9×9 k-mesh for the density of states, spin-polarised): 2.4 min on 16 vCPUs (AMD EPYC)."]}}